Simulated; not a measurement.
{"formula": "SrPdCu4", "space_group": "F-43m", "property": "relaxed structure and formation energy", "method": {"name": "r²SCAN", "program": "dft", "known_error": "On alloys and other crystals with few anions or none in our tests, it missed measured formation enthalpies by 0.05 eV per atom and volumes by 1.5% on average. Its competing phases and elements may have used any of our builds. Put on one zero, their energies agreed within 0.13 meV per atom in nine of ten, but about one magnetic run in fifty ended in another state."}, "notes": ["A learned potential took the relaxation's first steps, and DFT finished it. No distortion of lower symmetry was looked for, except any that an order of spins or orbitals brings, so the crystal may be unstable against one.", "The hull is built from a list of measured and predicted phases of these elements, in the same method. Most of those were relaxed by a learned potential and then loosely by DFT, which in a few left the potential's cell as it was.", "In our tests the cohesive energies of 22 transition metals missed by 0.4 eV per atom on average, and a compound carries its elements' errors in proportion.", "The states at the Fermi level are averaged over about 0.1 eV.", "The formation energy is relative to fcc Sr (ferromagnetic in r²SCAN, unlike the real metal; the moments lower that metal by about 8 meV per Sr atom), fcc Pd (ferromagnetic in r²SCAN, unlike the real metal; the moments lower that metal by about 10 meV per Pd atom) and fcc Cu.", "Our list of phases has no other structure of this formula, so none was compared."], "structure": {"cell": {"a": 7.172}, "sites": [["Sr", "4a", 0, 0, 0], ["Pd", "4c", 0.25, 0.25, 0.25], ["Cu", "16e", 0.6235, 0.6235, 0.6235]], "relaxed_in": "r²SCAN", "before_relaxation": {"source": "a calculated one from the Alexandria database", "space_group": "F-43m", "cell": {"a": 7.261}, "sites": [["Sr", "4a", 0, 0, 0], ["Pd", "4c", 0.25, 0.25, 0.25], ["Cu", "16e", 0.6235, 0.6235, 0.6235]]}}, "values": {"formation_energy_eV_per_atom": -0.083, "energy_above_hull_meV_per_atom": 120, "cohesive_energy_eV_per_atom": 3.66, "band_gap_eV": 0.0, "states_at_fermi_level_per_eV_per_atom": 0.23, "unenhanced_sommerfeld_coefficient_mJ_per_K2_per_mol_of_atoms": 0.55, "density_g_per_cm3": 8.07, "volume_Å3_per_atom": 15.37, "magnetic_order": "none", "dimensions_of_bonding": 3, "is_polar": false, "nearest_neighbours_Å": {"Cu–Cu": 2.5, "Pd–Cu": 2.97, "Sr–Cu": 2.98}, "neighbours": {"Sr": "12 Cu at 2.98 Å and 4 Pd at 3.11 Å", "Pd": "12 Cu at 2.97 Å and 4 Sr at 3.11 Å", "Cu": "6 Cu (3 at 2.50 and 3 at 2.57 Å), 3 Pd at 2.97 Å and 3 Sr at 2.98 Å [icosahedron]"}, "lowest_mixture_of_other_formulas": [{"formula": "SrCu13", "space_group": "Fm-3c", "share_of_atoms": 0.667, "formation_energy_eV_per_atom": -0.031, "structure_is_by_analogy": true}, {"formula": "Sr2Pd3Cu", "space_group": "R-3m", "share_of_atoms": 0.286, "formation_energy_eV_per_atom": -0.538, "structure_is_by_analogy": true}, {"formula": "SrPd", "space_group": "Cmcm", "share_of_atoms": 0.048, "formation_energy_eV_per_atom": -0.606, "structure_is_from": "the Materials Project"}], "energy_above_that_mixture_meV_per_atom": 120}, "notes_on_the_results": {"notes": ["No lower state came from starting with parallel spins.", "Its electrons could fill whole bands, but these overlap the next by at least 1.61 eV."]}, "run_times": {"relaxation_and_ground_state": ["The learned potential PET-MAD, first guess at the structure, which DFT may not use (6 atoms): 20 s on 4 vCPUs (AMD EPYC).", "r²SCAN single point, 5 runs (6 atoms): from 8 s (5×5×5 k-mesh, spin-polarised) to 13 s (1,024 k-points) on 4 vCPUs (Intel Xeon), summing to 50 s.", "r²SCAN relaxation (6 atoms, 432 k-points, 4 steps): 9 s on 4 vCPUs (Intel Xeon).", "r²SCAN single point with band energies (6 atoms, 8×8×8 k-mesh, bands at 96 k-points): 15 s on 4 vCPUs (Intel Xeon).", "Together these used 6.3 vCPU-minutes."]}}